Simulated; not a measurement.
{"formula": "NbFe4Rh", "space_group": "F-43m", "property": "magnetic ground state among collinear orders", "method": {"name": "r²SCAN", "program": "dft", "known_error": "On metals of V to Ni other than oxides and halides in our tests, it told rightly whether a magnet has a net moment or is an antiferromagnet in 82 of 96, made strong magnets' net moments 14% too large on average, and gave moments to 13 of 22 that have no magnetic order. Its competing phases and elements may have used any of our builds. Put on one zero, their energies agreed within 0.13 meV per atom in nine of ten, but about one magnetic run in fifty ended in another state."}, "notes": ["The moments are spins alone, and a site's is that within a sphere whose radius is about 0.4 of its atom's shortest bond.", "Moments that are too large can reverse the polarisation's sign, as they do in iron.", "r²SCAN puts the magnetic metals Cr, Fe and Co too low in energy beside many of their compounds, so one that has been made can seem unstable, most of all where that element is among its competing phases.", "In our tests r²SCAN made most magnetic metals' net moments too large, a few by over half. A weak moment can be several times too large, and even a large one may not be real."], "caution": "Some of these results are doubtful; see the notes after them.", "values": {"magnetic_order": "ferrimagnetic", "kind_of_order_is_decided_in_this_method": true, "net_moment_μB_per_formula_unit": 9.91, "magnetisation_T": 1.47, "site_moments_μB": {"Nb": -0.72, "Fe": 2.64, "Rh": 0.78}, "spin_polarisation_at_fermi_level_percent": -61, "list_of_orders": [{"order": "parallel spins on Fe with Nb opposed", "energy_meV_per_magnetic_atom": 0}, {"order": "spins opposed in 1/4 of the Fe–Fe pairs at 2.40 Å and half at 4.16 Å", "energy_meV_per_magnetic_atom": 120}, {"order": "spins opposed in 1/3 of the Fe–Fe pairs at 2.40 Å and 2/3 at 4.16 Å", "energy_meV_per_magnetic_atom": 176}, {"order": "spins opposed in 2/3 of the Fe–Fe pairs at 2.40 Å and 1/3 at 4.16 Å", "energy_meV_per_magnetic_atom": 343}]}, "structure": {"cell": {"a": 6.792}, "sites": [["Nb", "4a", 0, 0, 0], ["Fe", "16e", 0.6248, 0.6248, 0.6248], ["Rh", "4c", 0.25, 0.25, 0.25]], "relaxed_in": "r²SCAN", "starting_structure": "a calculated one from the Alexandria database"}, "ground_state": {"method": "r²SCAN", "program": "dft", "energy_above_hull_meV_per_atom": 61}, "notes_on_the_results": {"notes": ["By their coarse meshes of k-points, the list's energies can be several meV off.", "The polarisation is averaged over about 0.1 eV, and is negative since it favours the minority spin.", "This is the lowest state found from nine collinear starts. The list's distances and energies, per Fe, are from rougher runs with fewer k-points, on the structure relaxed from parallel spins. With the two compared states relaxed and with the full k-points, the best other state whose large spins aren't parallel lies 116 meV per Fe higher. The list leaves out further states, from +190 up.", "The ground state leaves out spin–orbit coupling, which is strong on Rh, and can change or remove the moments, and with them the order and any gap."]}}